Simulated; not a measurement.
{"formula": "Tl2HfI4Br2", "space_group": "C2/m", "property": "effective masses", "method": {"name": "r²SCAN+rVV10 without spin–orbit coupling or phonons, as the bare bands' conductivity masses, averaged over each edge's carriers at 300 K", "program": "The DFT code and BoltzTraP2 26.3.1", "known_error": "In our tests against HSE06 with spin–orbit coupling, r²SCAN's mean masses were 8% off for the electrons of 12 semiconductors and 13% off for the holes of nine, which were mostly too light."}, "notes": ["A carrier's mass is the harmonic mean over directions.", "The distance to the next band is the least at one k-point, among the states within 0.1 eV of the edge.", "Spin–orbit coupling on its heavy atoms can change the masses markedly.", "Coordinates of k are in the reciprocal axes of the conventional cell.", "The remaining notes are on the crystal's structure and ground state.", "The gap of a halide in r²SCAN+rVV10 is typically 25 to 35% too narrow, by our tests.", "With spin–orbit coupling a gap in r²SCAN+rVV10 is usually too narrow, so it needn't be nearer the real one than the gap without."], "caution": "Some of these results are doubtful; see the notes after them.", "structure": {"cell": {"a": 13.029, "b": 7.99, "c": 8.038, "beta": 128.49}, "sites": [["Tl", "4i", 0.2472, 0, 0.7599], ["Hf", "2a", 0, 0, 0], ["I", "8j", 0.0404, 0.2504, 0.2874], ["Br", "4i", 0.2471, 0, 0.1814]], "relaxed_in": "r²SCAN+rVV10", "starting_structure": "a calculated one from the Alexandria database"}, "values": {"electron_mass_mₑ": 1.1, "electron_masses_by_direction_mₑ": {"along b": 0.65, "at 19° from c": 1.1, "at 19° from the normal to the bc plane": 6.3}, "electron_density_of_states_mass_mₑ": 1.6, "effective_density_of_conduction_states_at_300_K_per_cm3": 5e+19, "conduction_bottom_at": "Γ", "distance_to_the_next_conduction_band_eV": 0.28, "hole_mass_mₑ": 0.98, "hole_masses_by_direction_mₑ": {"along b": 0.52, "along c": 0.96, "normal to the bc plane": 9.4}, "hole_density_of_states_mass_mₑ": 2.0, "effective_density_of_valence_states_at_300_K_per_cm3": 7e+19, "valence_top_at": "Γ", "distance_to_the_next_valence_band_eV": 0.11}, "ground_state": {"method": "r²SCAN+rVV10", "program": "dft", "energy_above_hull_meV_per_atom": 13, "magnetic_order": "none"}, "notes_on_the_results": {"notes": ["With spin–orbit coupling the valence top is at a point near k = (0.33, 0, 0), so the holes' masses may differ from these."]}, "run_times": {"this_property": ["r²SCAN+rVV10 single point with band energies, 6 runs (9 atoms, 3×3×3 k-mesh): from 7 s (bands at 48 k-points) to 33 s (bands at 320 k-points) on 16 vCPUs, summing to 1.8 min.", "r²SCAN+rVV10 single point with band energies (9 atoms, 3×3×3 k-mesh, bands at 1 k-point): 13 s on 4 vCPUs (Intel Xeon).", "BoltzTraP2, band interpolation and Boltzmann transport (9 atoms, 7 bands, 658 irreducible k-points): 26 s on 4 vCPUs (AMD EPYC).", "Together these used 31 vCPU-minutes."]}}